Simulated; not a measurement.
{"formula": "CrNi5Ir6", "space_group": "C2/m", "property": "plasma frequency and Fermi velocity", "method": {"name": "r²SCAN", "program": "The DFT code and BoltzTraP2 26.3.1", "known_error": "In our tests on 28 metals, its plasma frequencies missed the measured ones by 13% in the median and were mostly too high, most of all in the magnets Fe and FeSn, at 1.7 and 2.6 times the measured."}, "notes": ["BoltzTraP2 interpolated the bands from 7956 irreducible k-points. The sums over the Fermi surface are at 300 K, without spin–orbit coupling. The plasma frequency is Drude's, unscreened. All electrons are taken to have one mean free path λ, which isn't calculated. Correlations that make electrons heavier are left out.", "These are the figures of the magnetic order that is given, and can change much with that order.", "The remaining notes are on the crystal's structure and ground state.", "r²SCAN puts the magnetic metals Cr, Fe and Co too low in energy beside many of their compounds, so one that has been made can seem unstable, most of all where that element is among its competing phases.", "r²SCAN can give a metal moments that are too large, or that the real one lacks, and can choose the wrong order."], "caution": "The crystal's structure or ground state is in some doubt; see the notes after the results.", "structure": {"cell": {"a": 12.795, "b": 5.326, "c": 4.441, "beta": 93.02}, "sites": [["Cr", "2a", 0, 0, 0], ["Ni", "2b", 0, 0.5, 0], ["Ni", "4i", 0.1629, 0, 0.6687], ["Ni", "4i", 0.3338, 0, 0.3326], ["Ir", "4h", 0, 0.2521, 0.5], ["Ir", "8j", 0.1673, 0.2507, 0.1675]], "relaxed_in": "r²SCAN", "starting_structure": "a calculated one from the Alexandria database"}, "values": {"plasma_frequency_eV": 4.6, "rms_fermi_velocity_1e5_m_per_s": 3.22, "resistivity_times_mean_free_path_1e-16_ohm_m2": 8.23, "lowest_plasma_frequency_eV": 4.13, "highest_plasma_frequency_eV": 5.27, "resistivity_times_mean_free_path_along_best_axis_1e-16_ohm_m2": 6.55, "resistivity_times_mean_free_path_along_worst_axis_1e-16_ohm_m2": 9.66, "spin_polarisation_of_current_percent": -21}, "ground_state": {"method": "r²SCAN", "program": "dft", "energy_above_hull_meV_per_atom": 92, "magnetic_order": "ferrimagnetic", "kind_of_order_is_decided_in_this_method": false}, "notes_on_the_results": {"notes": ["The plasma frequency is 5.27 eV along b, 4.31 along a and 4.13 normal to the ab plane, with a root mean square of 4.60.", "The resistivity times λ is 6.55 × 10⁻¹⁶ Ω m² along b, 9.24 at 8° from [10−1] and 9.66 at 27° from the normal to the ab plane, with a harmonic mean of 8.23.", "The mean plasma frequency is 2.89 eV for the majority spin and 3.58 eV for the minority spin, which add in squares. In these sums the two spins have 0.42 and 0.57 states per eV and atom, with root-mean-square velocities of 3.10 and 3.30 × 10⁵ m/s. With one relaxation time, the current's spin polarisation is 21%, in favour of the minority spin.", "The remaining notes are on the crystal's structure and ground state.", "The magnetic order is undecided, since the lowest states are too close to rank with confidence."]}, "run_times": {"this_property": ["r²SCAN single point with band energies, 36 runs (12 atoms, 576 k-points, spin-polarised): from 37 s (bands at 359 k-points) to 2.3 min (bands at 398 k-points) on 16 vCPUs, summing to 41 min.", "BoltzTraP2, band interpolation and Boltzmann transport, 4 runs (12 atoms, 26 bands): from 9 s (379 irreducible k-points) to 70 s (2,822 irreducible k-points) on 4 vCPUs (AMD EPYC), summing to 1.8 min.", "BoltzTraP2, band interpolation and Boltzmann transport (12 atoms, 26 bands, 7,956 irreducible k-points): 2.9 min on 32 vCPUs (AMD EPYC).", "Together these used 13 vCPU-hours."]}}